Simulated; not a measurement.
{"formula": "PbPo", "space_group": "Fm-3m", "property": "refractive index and optical absorption", "method": {"name": "r²SCAN+rVV10 by independent particles, moved to HSE06's gap, without excitons, local fields, phonons or spin–orbit coupling", "program": "dft", "known_error": "In our test on PbTe, whose gap spin–orbit coupling nearly closes, this method falsely made it a solar cell of 28% efficiency."}, "notes": ["If p, d or f levels of Pb and Po form a band edge, spin–orbit coupling mixes them, which can brighten a weak or forbidden transition, though not one that parity forbids.", "The onsets share the error of HSE06's gap. In our tests on 56 compounds of Tl, Pb or Bi, HSE06 without spin–orbit coupling missed the measured gap by 0.5 eV on average, and was usually too wide.", "The remaining notes are on the crystal's structure and ground state.", "Rough estimates, from structures that learned potentials relaxed, put some other structures of this formula higher, and DFT didn't calculate them.", "Nearly all the compounds of Po from which the hull is built are copies of like elements' compounds, so a missing competing phase is likelier than usual.", "Without spin–orbit coupling, the gap in r²SCAN+rVV10 of a compound of Pb, Bi or Po can be far wider than the real one, as it is in PbTe and Bi₂Te₃.", "With spin–orbit coupling a gap in r²SCAN+rVV10 is usually too narrow, so it needn't be nearer the real one than the gap without."], "caution": "Some of these results are doubtful; see the notes after them.", "structure": {"cell": {"a": 6.618}, "sites": [["Pb", "4a", 0, 0, 0], ["Po", "4b", 0.5, 0.5, 0.5]], "relaxed_in": "r²SCAN+rVV10", "starting_structure": "a measured one from the Crystallography Open Database"}, "values": {"refractive_index_at_long_wavelengths": 5.72, "electronic_permittivity": 32.7, "refractive_index_at_589_nm": 3.94, "abbe_number": null, "onset_of_direct_absorption_at_1_per_μm_eV": 0.89, "onset_above_band_gap_eV": 0.25, "onset_of_direct_absorption_at_10_per_μm_eV": 1.27, "direct_absorption_at_589_nm_per_μm": 160, "efficiency_of_an_ideal_solar_cell_0.5_μm_thick_by_direct_absorption_percent": 18.5}, "ground_state": {"method": "r²SCAN+rVV10", "program": "dft", "energy_above_hull_meV_per_atom": 0, "magnetic_order": "none"}, "notes_on_the_results": {"notes": ["Spin–orbit coupling takes much of HSE06's gap, so this spectrum, which lacks it, may be far from the real one.", "Every transition is moved up by 0.08 eV, which makes the least direct gap 0.65 eV, as in HSE06. That is also its band gap.", "The transition across r²SCAN+rVV10's least direct gap, at L, is weak: its Kane energy 2|p|²/m is 0.68 eV, as a mean over polarisations. The first transition at that point whose mean Kane energy is 1 eV or more lies 0.74 eV higher.", "Up to 8 eV, the mean ε₂, smoothed, has peaks of 118 at 1.8 eV and 6.2 at 6.8 eV.", "Light of 589 nm lies above the direct gap, so the index there is the real part of a complex one, which we haven't tested and which can change fast with the wavelength. The index doesn't rise from 656 nm to 486, where it is 7.89 and 2.11, so it has no Abbe number.", "Sunlight (AM1.5G) offers 61.1 mA/cm² above the band gap of 0.65 eV, of which a film 500 nm thick on a mirror, with no reflection at its front, absorbs 54.0. With only the radiative loss of a perfect absorber with that gap, a film's efficiency would be 18.5%.", "Spin–orbit coupling, which is left out, leaves little or no band gap, and may move the onsets too. A solar cell's efficiency could be far from this one."]}, "run_times": {"this_property": ["HSE06 single point with band energies (2 atoms, 6×6×6 k-mesh, bands at 2 k-points): 9 s on 16 vCPUs (AMD EPYC).", "r²SCAN+rVV10 single point with independent-particle optics, 2 runs (2 atoms, 432 k-points): 4 s (1 k-point for the optics, 5 empty bands) and 12 s (14 empty bands) on 4 vCPUs (AMD EPYC).", "Together these used 3.5 vCPU-minutes."]}}